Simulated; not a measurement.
{"formula": "HfTi3Sb2", "space_group": "I4mm", "property": "orbital make-up of the electronic states", "method": {"name": "r²SCAN, with Löwdin's projections of the states", "program": "our DFT code", "known_error": "In our tests on 61 crystals, our DFT code and VASP agreed within 0.05 eV on a centre and 1 point on a share nine times in ten, but another choice of orbitals often changes a share by 10 to 60% of itself, and typically moves a centre by 0.1 eV, or by 0.3 for an early metal's d and 0.7 for a metal's p."}, "notes": ["Our DFT code projects the states on free atoms' orbitals, made orthogonal by Löwdin's method, and our own script averages over energy, so counts and shares are approximate.", "A shell's centre is the mean energy of the middle 80% of its filled states, over all its element's atoms, and its marks are the means around their 10% and 90% points. Its count includes its share of the bonds, so a formally empty shell has one too.", "Energies are from the Fermi level, and states are counted down to −17 eV. A shell may have gaps between its marks, so its centre is a mean and needn't be a level. Weight in a distant band can pull a mark far out, and the centre too.", "Densities of states are of both spins, and are converged to about 5%, except beside narrow peaks and in dips. Those at the Fermi level are averaged over about 0.1 eV, so beside a steep edge they take in its tail.", "The rest of the states lies in shells that aren't named, such as most elements' outer s, or in no orbital, as between the atoms. Most metals' empty p shells aren't projected on, so their neighbours' counts and shares take in part of that weight.", "These states are calculated without spin–orbit coupling, which would split Hf 5d and Sb 5p."], "values": {"filled_shells": {"Hf 5d": {"electrons_per_atom": 3.3, "centre_eV": -2.4, "lower_mark_eV": -6.9, "upper_mark_eV": -0.5}, "Ti 3d": {"electrons_per_atom": 3.0, "centre_eV": -1.34, "lower_mark_eV": -4.2, "upper_mark_eV": -0.2}, "Sb 5s": {"electrons_per_atom": 1.5, "centre_eV": -10.61, "lower_mark_eV": -11.4, "upper_mark_eV": -8.6}, "Sb 5p": {"electrons_per_atom": 3.7, "centre_eV": -3.97, "lower_mark_eV": -5.7, "upper_mark_eV": -2.5}}, "states_at_the_fermi_level_per_eV_per_atom": 0.67, "mean_states_per_eV_per_atom_in_ranges_from_the_fermi_level": {"−1.5 to 0 eV": 0.92, "−0.3 to 0 eV": 0.81, "0 to 0.3 eV": 0.6, "0 to 1.5 eV": 0.93}, "shares_at_the_fermi_level_percent": {"Ti 3d": 79, "Hf 5d": 13, "Sb 5p": 3, "the rest": 5}, "states_at_the_fermi_level_per_eV_per_atom_of_its_element": {"Hf 5d": 0.52, "Ti 3d": 1.06, "Sb 5s": 0.004, "Sb 5p": 0.061}}, "structure": {"cell": {"a": 3.941, "c": 15.1}, "sites": [["Hf", "2a", 0, 0, 0], ["Ti", "2a", 0, 0, 0.3513], ["Ti", "4b", 0, 0.5, 0.1774], ["Sb", "2a", 0, 0, 0.5414], ["Sb", "2a", 0, 0, 0.8116]], "relaxed_in": "r²SCAN", "starting_structure": "a calculated one, made by putting other elements into a structure from the Materials Project or the Crystallography Open Database and relaxing it with the learned potential PET-OMat"}, "ground_state": {"method": "r²SCAN", "program": "our DFT code", "energy_above_hull_meV_per_atom": 22, "magnetic_order": "none"}, "notes_on_the_results": {"notes": ["Within 1.5 eV of the Fermi level the density of states, per eV and atom and averaged over about 0.1 eV, is highest (1.64) at +1.35 eV. Within 1.5 eV of the Fermi level it is lowest (0.38) at −1.30 eV."]}, "run_times": {"this_property": ["Our DFT code, r²SCAN single point with density of states (6 atoms, 9×9×9 k-mesh, 17×17×17 k-mesh for the density of states): 31 s on 16 vCPUs (AMD EPYC)."]}}